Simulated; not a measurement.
{"title": "The resistivity that dilute H adds to W", "method": "Plane-wave PAW DFT in our DFT code, at 570 eV with a Fermi–Dirac smearing of 0.1 eV. In a small cell of 64 sites, r²SCAN relaxed each defect from one or more shaken starts with no symmetry, and the lowest end was searched for lower electronic and magnetic states in each functional but LAK, which is run without spin, and only where r²SCAN finds no moment. A moment that gains under 0.01 eV is dropped. That form, and up to two within 0.2 eV of it, were then relaxed with their symmetry held in a large cell of 216 sites at the crystal's own lattice, which chose between them. The resistivity is that of a lone defect in the infinite metal, to all orders in the large cell's self-consistent potential (on 3×3×3 k-points), and is averaged over its equivalent sites and orientations. One at.% is one defect for each 100 of the crystal's atoms. PBEsol, RPBE and LAK take the same structure, scaled to their own volume of the crystal. It's the cold, dilute limit, with no phonons, clusters or Kondo effect, and with no spin–orbit coupling unless that is named.", "our tests": "In our r²SCAN tests on about ten symmetric defects in six good metals, a denser mesh or a smearing of 0.04 eV changed the resistivity by at most 2%, and a cell of half the size by at most 4% (or 5% for one very weak scatterer). On 28 impurities' places, about twice as many fresh starts of the same kinds found nothing lower by more than about 0.01 eV, but other kinds of start often did. The functionals' spread is no bound on the error. Every guest between the sites also had a separate search, which began with it in a host atom's place. That found a lower form for about one in twelve, all in compounds, and their records give that form or tell of it. About half of all the guests between the sites also had a wider search in VASP, which led to a form lower than ours for about 4% of them, so some of the rest probably have one too. Where H, B, C, N, O, F, P, S, Cl or Ar stands for a host atom, it was also searched from farther off that site. That found a lower form or pair at about one site in five, as their records say. Other guests had that search only in a few roomy hosts. About 600 of the searched sites also had a wider search in VASP, which led to a still lower form or pair at about 4% of them, so some of the rest probably have one too.", "lab check": "This method passed its lab check on elemental metals. The main method differed from the measured residual resistivities of 67 solutes and vacancies, in 12 elemental metals, by 30% on average, where our limit for passing is 35%. The 6 vacancies were off by a factor of 1.6 on average (5 too high), and the 12 solutes in cobalt by a factor of 1.6 on average (11 too low). The worst was a magnetic solute, too low by a factor of 4.9 in r²SCAN, but within a quarter in three other functionals. The main method differed from 6 less certain values, among them Ru's only two, by a factor of 2.3 on average. We found no measurement for Rh, Ir or a compound.", "host": {"formula": "W", "structure": "bcc", "space group": "Im-3m (229)", "a, b and c in r²SCAN, Å": [3.169, 3.169, 3.169]}, "defects": [{"defect": "H between the sites", "the added resistivity in the dilute limit, in µΩ·cm per at.%, as a mean over directions": {"r²SCAN": 0.569, "PBEsol": 0.628, "RPBE": 0.606, "LAK": 0.513}, "the methods' range, as % of their mean": 20, "that resistivity from the small cell, in r²SCAN": {"relaxed": 0.584, "relaxed, with spin–orbit coupling": 0.669}, "the relaxed defect, in r²SCAN": {"nearest atoms' distances from it, Å (and those of their sites in the perfect crystal)": ["4 W at 1.83 (1.77)"], "largest move of a host atom, Å": 0.06, "swelling of the crystal at a fixed number of sites, Å³, from the stress": 2.9, "Bader charge, e": -0.59}, "search": {"starts": 3, "of which ended in this form": 3}}, {"defect": "H bound to a vacancy on the W site", "the added resistivity in the dilute limit, in µΩ·cm per at.%, as a mean over directions": {"r²SCAN": 11.6, "PBEsol": 8.71, "RPBE": 10.7, "LAK": 17.4}, "the methods' range, as % of their mean": 72, "that resistivity from the small cell, in r²SCAN": {"relaxed": 11.8, "with the host's atoms left on their sites": 11.9, "relaxed, with spin–orbit coupling": 16.2}, "the relaxed defect, in r²SCAN": {"nearest atoms' distances from it, Å (and those of their sites in the perfect crystal)": ["1 W at 1.88 (1.89)", "2 W at 2.16 (2.17)"], "largest move of a host atom, Å": 0.03, "distance from the site's middle, Å": 1.29, "swelling of the crystal at a fixed number of sites, Å³, from the stress": -4.7, "Bader charge, e": -0.4}, "search": {"starts": 4, "of which ended in this form": 4}, "doubts": ["Some of these results are doubtful; see the notes after them."], "notes_on_the_results": {"doubts": ["Spin–orbit coupling, which these values lack, raises the small cell's by 37%."]}}], "where it sits": {"about": "Each place's energy over the lowest one's, in eV, with any host atom that it replaces returned to the crystal. Vibrations are left out, and this doesn't say how much dissolves.", "between the sites": {"r²SCAN": 0.0, "PBEsol": 0.0, "RPBE": 0.0}, "bound to a vacancy on the W site": {"r²SCAN": 2.23, "PBEsol": 2.11, "RPBE": 1.94}}, "series": ["The resistivity of H between the sites in conductors for wiring", "The resistivity of foreign atoms between the sites of W", "The resistivity of H in place of an atom in conductors for wiring", "The resistivity of foreign atoms on the W site of W"], "structures, in r²SCAN": {"crystal": {"primitive vectors, Å": [[-1.5845, 1.5845, 1.5845], [1.5845, -1.5845, 1.5845], [1.5845, 1.5845, -1.5845]], "atoms, Å": ["W 0 0 0"], "supercell, in primitive vectors": [[6, 0, 0], [0, 6, 0], [0, 0, 6]]}, "H between the sites": {"place in the crystal, Å": [1.584, 0.792, 0.0], "nearest atoms, from there": ["H 0 0 0", "W -1.64 -0.822 0", "W 0 0.822 -1.64", "W 1.64 -0.822 0", "W 0 0.822 1.64", "W 0 -2.387 1.593", "W -1.593 2.387 0", "W 1.593 2.387 0", "W 0 -2.387 -1.593", "W 3.172 0.795 -1.588", "W -3.172 0.795 -1.588", "W -3.172 0.795 1.588", "W -1.588 -0.795 3.172", "W 1.588 -0.795 3.172", "W 3.172 0.795 1.588", "W 1.588 -0.795 -3.172", "W -1.588 -0.795 -3.172", "W 0 3.967 -1.586", "W 0 3.967 1.586", "W -1.586 -3.967 0", "W 1.586 -3.967 0"]}, "H bound to a vacancy on the W site": {"place in the crystal, Å": [0.0, 0.0, 0.0], "nearest atoms, from there": ["H 0 1.282 -0.134", "W -1.572 -1.572 1.571", "W 1.572 -1.572 1.571", "W 1.572 -1.574 -1.573", "W -1.572 -1.574 -1.573", "W 1.582 1.57 -1.582", "W -1.582 1.57 -1.582", "W -1.584 1.573 1.585", "W 1.584 1.573 1.585", "W 0 -3.139 0", "W 0 -0.002 3.141", "W 3.142 -0.004 0.001", "W -3.142 -0.004 0.001", "W 0 -0.006 -3.144", "W 0 3.153 0.001", "W 0 -3.163 3.162", "W -3.163 -0.002 3.163", "W 3.163 -0.002 3.163", "W 3.163 -0.003 -3.163", "W 3.163 -3.163 0", "W -3.163 -0.003 -3.163", "W -3.163 -3.163 0", "W 0 -3.164 -3.163", "W 3.166 3.165 0", "W -3.166 3.165 0", "W 0 3.165 3.165", "W 0 3.165 -3.166"]}}, "run_times": ["r²SCAN relaxation of the perfect crystal in our DFT code (1 atoms): 5 s on 8 vCPUs (AMD EPYC).", "r²SCAN relaxations from several starts, without symmetry, in our DFT code, 2 runs (64 to 65 atoms): 1,107 to 1,490 s each on 16 vCPUs (AMD EPYC).", "r²SCAN search for lower electronic states in our DFT code, 2 runs (64 to 65 atoms): 944 to 1,566 s each on 16 vCPUs (AMD EPYC).", "PBEsol stresses of the perfect crystal, for its volume, in our DFT code (1 atoms): 7 s on 8 vCPUs (AMD EPYC).", "PBEsol search for lower electronic states in our DFT code, 2 runs (64 to 65 atoms): 474 to 526 s each on 16 vCPUs (AMD EPYC).", "RPBE stresses of the perfect crystal, for its volume, in our DFT code (1 atoms): 7 s on 8 vCPUs (AMD EPYC).", "RPBE search for lower electronic states in our DFT code, 2 runs (64 to 65 atoms): 471 to 472 s each on 16 vCPUs (AMD EPYC).", "r²SCAN relaxation in our DFT code (217 atoms): 541 s on 16 vCPUs (AMD EPYC).", "r²SCAN residual resistivity in our DFT code, 4 runs (64 to 217 atoms): 94 to 508 s each on 16 vCPUs (AMD EPYC).", "PBEsol residual resistivity in our DFT code, 2 runs (216 to 217 atoms): 494 to 814 s each on 16 vCPUs (AMD EPYC).", "RPBE residual resistivity in our DFT code (217 atoms): 559 s on 16 vCPUs (AMD EPYC).", "LAK stresses of the perfect crystal, for its volume, in our DFT code (1 atoms): 7 s on 8 vCPUs (AMD EPYC).", "LAK residual resistivity in our DFT code (217 atoms): 588 s on 16 vCPUs (AMD EPYC).", "r²SCAN+SOC residual resistivity in our DFT code (65 atoms): 669 s on 16 vCPUs (AMD EPYC).", "r²SCAN single point on the perfect supercell in our DFT code, 2 runs (64 to 216 atoms): 17 to 71 s each on 16 vCPUs (AMD EPYC).", "PBEsol single point on the perfect supercell in our DFT code (216 atoms): 71 s on 16 vCPUs (AMD EPYC).", "RPBE single point on the perfect supercell in our DFT code (216 atoms): 62 s on 16 vCPUs (AMD EPYC).", "r²SCAN stresses of the perfect crystal, for its volume, in our DFT code (1 atoms): 6 s on 8 vCPUs (AMD EPYC).", "r²SCAN relaxation in our DFT code, in which at least one calculation stopped for want of memory: 309 s on 16 vCPUs (AMD EPYC).", "r²SCAN relaxation in our DFT code (216 atoms): 39 s on one H200.", "r²SCAN residual resistivity in our DFT code, in which at least one calculation stopped for want of memory: 1,201 s on 16 vCPUs (AMD EPYC).", "r²SCAN residual resistivity in our DFT code (216 atoms): 29 s on one H200.", "RPBE residual resistivity in our DFT code, in which at least one calculation stopped for want of memory: 794 s on 16 vCPUs (AMD EPYC).", "RPBE residual resistivity in our DFT code (216 atoms): 35 s on one H200.", "LAK residual resistivity in our DFT code, in which at least one calculation stopped for want of memory: 167 s on 16 vCPUs (AMD EPYC).", "LAK residual resistivity in our DFT code (216 atoms): 31 s on one H200.", "r²SCAN+SOC residual resistivity in our DFT code, in which at least one calculation stopped for want of memory: 510 s on 16 vCPUs (AMD EPYC).", "r²SCAN+SOC residual resistivity in our DFT code (64 atoms): 30 s on one H200."]}